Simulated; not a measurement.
{"formula": "Bi2Sn2Te2S3", "space_group": "P-3m1", "property": "refractive index and optical absorption", "method": {"name": "r²SCAN with spin–orbit coupling, by independent particles, without excitons, local fields or phonons", "program": "dft"}, "notes": ["Optical spectrum by independent particles, in the DFT code with r²SCAN and spin–orbit coupling, on the structure that r²SCAN+rVV10 relaxed, without excitons, local fields or phonons. Each transition is smeared by 0.1 eV, which limits how well an onset is placed.", "The remaining notes are on the crystal's structure and ground state.", "The ground state's two gaps alone don't show whether spin–orbit coupling has inverted the bands.", "Without spin–orbit coupling, the gap in r²SCAN+rVV10 of a compound of Pb, Bi or Po can be far wider than the real one, as it is in PbTe and Bi₂Te₃.", "With spin–orbit coupling a gap in r²SCAN+rVV10 is usually too narrow, unless the bands are inverted, so it needn't be nearer the real one than the gap without."], "caution": "Some of these results are doubtful; see the notes after them.", "structure": {"cell": {"a": 4.193, "c": 16.81}, "sites": [["Bi", "2c", 0, 0, 0.2983], ["Sn", "2d", "1/3", "2/3", 0.0969], ["Te", "2d", "1/3", "2/3", 0.4055], ["S", "1a", 0, 0, 0], ["S", "2d", "1/3", "2/3", 0.8081]], "relaxed_in": "r²SCAN+rVV10", "starting_structure": "a calculated one, made by putting other elements into a structure from the Materials Project or the Crystallography Open Database and relaxing it with the learned potential PET-OMat"}, "values": {"refractive_index_at_589_nm": null, "onset_of_direct_absorption_at_1_per_μm_eV": null}, "ground_state": {"method": "r²SCAN+rVV10", "program": "dft", "energy_above_hull_meV_per_atom": 45, "magnetic_order": "none"}, "notes_on_the_results": {"notes": ["Since the spectrum couldn't be moved to HSE06's gap, none of the figures in these notes is given as a value.", "The coupling has inverted r²SCAN's bands, as their symmetry shows, so the gap has closed and opened again. A shift would move such a gap the wrong way. So the spectrum isn't moved to HSE06's gap. r²SCAN's least direct gap is 0.14 eV with the coupling and 0.25 without, and its band gap 0.08 and 0.25.", "Averaged over polarisations, absorption reaches 1 per μm (10⁴ cm⁻¹) at 0.27 eV, which is 0.19 eV above the band gap of 0.08 eV, and 10 per μm at 0.84 eV. At 589 nm (2.10 eV) it is 61 per μm.", "Some polarisation reaches 1 per μm at 0.26 eV, and at 0.48 eV all of them do, a spread of 0.22 eV. By axis, it is first reached at 0.26 eV across c and 0.48 eV along c.", "Up to 7 eV, the mean ε₂ has a peak of 27 at 2.7 eV.", "With the ions held, the mean permittivity is 32.21 in the static limit, for a long-wave index of 5.68 and a birefringence of 0.686. At 589 nm the mean refractive index is 4.73 (4.84 across c and 4.48 along c), with a birefringence of 0.363. That photon's energy lies above the direct gap, so the index there is the real part of a complex one, and can change fast with the wavelength. The mean index doesn't rise from 656 nm to 486, where it is 4.55 and 4.32, so it has no Abbe number.", "Sunlight (AM1.5G) offers 69.0 mA/cm² above the band gap of 0.08 eV, of which a film 500 nm thick on a mirror, with no reflection at its front, absorbs 68.2 by direct transitions. With only the radiative loss of a perfect absorber with that gap, the film's efficiency would be 0.1%.", "Without the coupling, by the same functional and shift, absorption would reach 1 per μm at 0.72 eV, which is 0.47 eV above its band gap of 0.25 eV; at 589 nm the absorption would be 61 per μm and the index 5.34; the film's efficiency would be 2.6%.", "Local fields would lower the index and the absorption most for light polarised perpendicular to its layers. With the coupling the unshifted direct gap is under 0.15 eV. In this sum one k-point at so narrow a gap stands for its whole cell of the mesh, or is missed, so the absorption near the edge and the permittivity can be out several times over.", "The remaining notes are on the crystal's structure and ground state.", "The crystal's relaxation moved far from the starting structure."], "on_the_method": {"known_error": "Our tests don't cover a spectrum that fails its checks."}}, "run_times": {"this_property": ["r²SCAN single point, 2 runs (9 atoms): 7 s (36 k-points) and 13 s (225 k-points) on 4 vCPUs (AMD EPYC).", "r²SCAN single point with band energies (9 atoms, 144 k-points, bands at 95 k-points): 8 s on 16 vCPUs (AMD EPYC).", "r²SCAN single point with band energies, 2 runs (9 atoms, 144 k-points, bands at 4 k-points): 10 to 11 s each on 4 vCPUs (AMD EPYC).", "HSE06 single point with band energies, 2 runs (9 atoms, 98 k-points): 30 s (bands at 4 k-points) and 91 s (bands at 6 k-points) on 16 vCPUs (AMD EPYC).", "r²SCAN+SOC single point with band energies (9 atoms, 98 k-points, with a search for the band edges over many further k-points): 11 s on 16 vCPUs (AMD EPYC).", "r²SCAN+SOC ground state and band symmetries (9 atoms, 72 k-points): 32 s on 16 vCPUs (AMD EPYC).", "r²SCAN+SOC single point with independent-particle optics (9 atoms, 225 k-points, 6,075-point k-mesh for the optics, 92 empty bands): 21 min on 32 vCPUs (AMD EPYC).", "r²SCAN single point with independent-particle optics (9 atoms, 225 k-points, 6,075-point k-mesh for the optics, 46 empty bands): 3.0 min on 16 vCPUs (AMD EPYC).", "r²SCAN single point with independent-particle optics (9 atoms, 225 k-points, 46 empty bands): 2.8 min on 4 vCPUs (AMD EPYC).", "Together these used 13 vCPU-hours."]}}